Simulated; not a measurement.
{"formula": "SrMgBiI", "space_group": "R-3m", "property": "electric field gradients and quadrupole couplings", "method": {"name": "r²SCAN+rVV10", "program": "dft", "known_error": "In our tests on 74 crystals, 83 quadrupole couplings of various elements lay typically 10% from the measured ones, and within 25% four times in five, though small ones can be far off."}, "notes": ["The gradients are for atoms at rest. Vzz is the tensor's principal value of largest size. A coupling is the size of eQVzz/h, for the isotope's tabulated quadrupole moment Q (Stone, IAEA, INDC(NDS)-0833, 2021, and for Bi arXiv:2503.19488). The gradients are calculated with harder PAW data than usual, which can change the gradients at elements other than Bi by about a tenth.", "Spin–orbit coupling is left out, which can move the gradients at and beside Bi and I. In our tests it moved some heavy elements' by next to nothing, and Bi's in Bi₂Se₃ by over half.", "The remaining notes are on the crystal's structure and ground state.", "Without spin–orbit coupling, the gap in r²SCAN+rVV10 of a compound of Pb, Bi or Po can be far wider than the real one, as it is in PbTe and Bi₂Te₃.", "With spin–orbit coupling a gap in r²SCAN+rVV10 is usually too narrow, so it needn't be nearer the real one than the gap without."], "values": {"sites": {"Sr": {"Vzz_1e21_V_per_m2": 0.36, "asymmetry": 0.0, "isotope": "87Sr", "quadrupole_coupling_size_MHz": 2.68, "highest_NQR_line_MHz": 0.446}, "Mg": {"Vzz_1e21_V_per_m2": -0.043, "asymmetry": 0.0, "isotope": "25Mg", "quadrupole_coupling_size_MHz": 0.207, "highest_NQR_line_MHz": 0.062}, "Bi": {"Vzz_1e21_V_per_m2": 0.68, "asymmetry": 0.0, "Vzz_axis": "along c (towards a neighbouring Mg)", "isotope": "209Bi", "quadrupole_coupling_size_MHz": 6.98, "highest_NQR_line_MHz": 1.16}, "I": {"Vzz_1e21_V_per_m2": -2.6, "asymmetry": 0.0, "isotope": "127I", "quadrupole_coupling_size_MHz": 43.2, "highest_NQR_line_MHz": 13.0}}}, "structure": {"cell": {"a": 4.785, "c": 44.535}, "sites": [["Sr", "6c", 0, 0, 0.0897], ["Mg", "6c", 0, 0, 0.311], ["Bi", "6c", 0, 0, 0.3774], ["I", "6c", 0, 0, 0.2039]], "relaxed_in": "r²SCAN+rVV10", "starting_structure": "a calculated one from the Alexandria database"}, "ground_state": {"method": "r²SCAN+rVV10", "program": "dft", "energy_above_hull_meV_per_atom": 9, "magnetic_order": "none"}, "notes_on_the_results": {"notes": ["By Löwdin's projections, Bi's p orbital along the axis of Vzz holds 1.55 electrons, and the two across it 1.55 each on average. These counts move charge from anions to cations, so they compare only between sites with like neighbours, and to about 0.03 electron. In our tests an imbalance of under 0.2 electron followed the gradient poorly."]}, "run_times": {"this_property": ["r²SCAN+rVV10 single point with electric field gradients (8 atoms, 128 k-points, 800 eV cutoff): 63 s on 4 vCPUs (Intel Xeon).", "r²SCAN+rVV10 single point (8 atoms, 128 k-points): 26 s on 4 vCPUs (Intel Xeon).", "Together these used 5.9 vCPU-minutes."]}}